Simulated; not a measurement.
{"material": "Mo₃Si on N-terminated diamond(001)", "family": "contacts to diamond", "design": {"semiconductor": "diamond", "face": "(001)", "contact": "Mo3Si", "termination": "N"}, "name": "Mo₃Si on N-terminated diamond(001)", "semiconductor": "diamond", "semiconductor_face": "(001)", "contact": "Mo3Si", "contact_structure": "A15", "contact_space_group": "Pm-3n", "spin": "none, so any magnetic order is left out", "terminating_element": "N", "segregated_element": null, "method": "Periodic cells of alternating semiconductor and contact, each with two interfaces and its own orientation of the contact, which takes the strain. The learned potential PET-MAD chose each cell's endings and arrangement. Our DFT code then relaxed all but the semiconductor's middle in r²SCAN (PAW, 480 eV). A barrier joins r²SCAN's Fermi level to the bulk's HSE06 band edges through the electrostatic potential in that middle, with spin–orbit coupling in the valence edge. It and the interface energy are means of the cell's two interfaces. The interface energy is against the bulk semiconductor and the strained contact, whose strain energy is the learned potential's, at the chemical potentials given, which are in the middle of any range that is left free, and against the pure element for any added atoms. That with no reservoir has each cell at the potentials that favour it least, of those that the two crystals allow. A relaxation has settled once its forces are under 0.12 eV/Å and the next step promises under 0.03 eV, or once they are under 0.35 eV/Å and two steps have gained under 0.03 eV.", "check_against_measurements": {"summary": "This method failed its comparison with measurements on such contacts. Against published hole barriers of 38 contacts on bare or terminated diamond, it was 0.62 eV off (root mean square), and 0.31 eV too high on average. The difference between two contacts or terminations was 0.66 eV off, which ties with the 0.67 eV of predicting none. Compounds and interface energies are unchecked. That comparison came before terminated faces were made to keep their order, and a rerun of most of those cases was no better. The calculated gap is 5.30 eV, against a measured 5.47 (as quoted by Baumann and Nemanich, Journal of Applied Physics 83, 2072, 1998). So these values are this method's, and aren't known to be a real contact's.", "properties": {}}, "notes": ["with one cell, the barrier is that of the arrangement found, and another search could give a different one", "every interface is clean and at 0 K; the search lets the outer 3 to 4 Å of each crystal mix, which for a reactive metal can take up most or all of the contact, as that may be only 11 Å thick", "the search is short and can miss the lowest arrangement, and the barriers have no image lowering or band bending", "the k-mesh is shifted to leave out the zone's centre, so states at a band's very edge aren't sampled; a negative barrier means that the Fermi level lies in the band, and its size is rough", "VASP supplied the band edges' small steps from the k-mesh to the true extrema, and the spin–orbit shift", "each face has one terminating atom for each of its outer atoms, and the search favoured arrangements that keep that layer on it under the contact"], "electron_barrier_eV": 3.44, "hole_barrier_eV": 1.85, "hse06_band_gap_eV": 5.3, "interface_energy_J_per_m2": 3.26, "interface_energy_with_no_reservoir_J_per_m2": 3.33, "values_are": "means over the cells", "cells_without_a_result": 0, "barrier_standard_error_eV": 0.17, "barrier_standard_error_is": "from the 0.17 eV by which such a contact's cells usually scatter", "chemical_potentials_against_the_elements_eV": {"C": 0.0, "Mo": -0.22, "Si": -0.66}, "cells": [{"contact_face": "(100)", "contact_strains_percent": [3.1, 3.1], "area_angstrom2": 25.4, "formula": "C72Mo20N8Si7", "electron_barrier_eV": 3.44, "hole_barrier_eV": 1.85, "interface_energy_J_per_m2": 3.26, "k_mesh": [6, 6, 1], "largest_force_eV_per_angstrom": 0.263, "relaxation_settled": true, "thickest_mixed_layer_angstrom": 0.0, "contact_atoms": 27, "contact_atoms_over_3.6_angstrom_from_the_semiconductors": 21, "structure_from_the_learned_potential": {"lattice_angstrom": [[5.035, 0.0, 0.0], [0.0, 5.035, 0.0], [-2.531, 1.267, 34.245]], "species": ["Si", "Mo", "Mo", "Mo", "Mo", "Mo", "Si", "N", "N", "N", "N", "C", "C", "C", "C", "C", "C", "C", "C", "C", "C", "C", "C", "C", "C", "C", "C", "C", "C", "C", "C", "C", "C", "C", "C", "C", "C", "C", "C", "C", "C", "C", "C", "C", "C", "C", "C", "C", "C", "C", "C", "C", "C", "C", "C", "C", "C", "C", "C", "C", "C", "C", "C", "C", "C", "C", "C", "C", "C", "C", "C", "C", "C", "C", "C", "C", "C", "C", "C", "C", "C", "C", "C", "N", "N", "N", "N", "Si", "Mo", "Mo", "Mo", "Mo", "Mo", "Si", "Mo", "Mo", "Mo", "Si", "Mo", "Si", "Mo", "Mo", "Mo", "Mo", "Mo", "Si", "Mo"], "cartesian_positions_angstrom": [[3.782, 2.514, -11.942], [5.043, -0.006, -11.933], [2.523, -0.008, -11.93], [1.27, 2.513, -10.298], [3.792, 1.22, -9.669], [3.789, 3.794, -9.669], [1.266, 5.032, -9.597], [3.79, 2.51, -8.003], [1.272, 2.519, -8.005], [3.779, 5.026, -7.951], [1.268, 5.04, -7.853], [0.036, 2.515, -7.169], [2.509, 2.514, -7.166], [2.518, 5.028, -7.091], [0.009, 0.005, -7.094], [2.521, 1.262, -6.224], [2.522, 3.765, -6.222], [5.033, 1.269, -6.222], [5.03, 3.765, -6.222], [1.26, 3.768, -5.343], [1.26, 1.264, -5.343], [3.774, 3.766, -5.335], [3.777, 1.269, -5.34], [3.774, 5.038, -4.45], [1.271, 2.516, -4.449], [1.257, -0.002, -4.453], [3.768, 2.514, -4.439], [2.518, 2.518, -3.561], [2.518, 0.0, -3.561], [0.0, 2.518, -3.561], [0.0, 0.0, -3.561], [2.518, 3.777, -2.67], [2.518, 1.259, -2.67], [0.0, 3.777, -2.67], [0.0, 1.259, -2.67], [3.777, 1.259, -1.78], [3.777, 3.777, -1.78], [1.259, 1.259, -1.78], [1.259, 3.777, -1.78], [3.777, 2.518, -0.89], [3.777, 5.036, -0.89], [1.259, 2.518, -0.89], [1.259, 5.036, -0.89], [0.0, 0.0, 0.0], [0.0, 2.518, 0.0], [2.518, 0.0, 0.0], [2.518, 2.518, 0.0], [0.0, 1.259, 0.89], [0.0, 3.777, 0.89], [2.518, 1.259, 0.89], [2.518, 3.777, 0.89], [1.259, 3.777, 1.78], [1.259, 1.259, 1.78], [3.777, 3.777, 1.78], [3.777, 1.259, 1.78], [1.259, 0.0, 2.67], [1.259, 2.518, 2.67], [3.777, 0.0, 2.67], [3.777, 2.518, 2.67], [2.518, 2.518, 3.561], [2.518, 0.0, 3.561], [5.036, 2.518, 3.561], [5.036, 0.0, 3.561], [5.034, 3.775, 4.443], [2.519, 3.778, 4.443], [5.034, 1.257, 4.45], [2.518, 1.26, 4.445], [1.26, 3.779, 5.333], [3.775, 1.258, 5.342], [3.776, 3.777, 5.335], [1.26, 1.256, 5.342], [1.256, 5.027, 6.228], [3.781, 2.523, 6.227], [3.773, 5.026, 6.231], [1.263, 2.528, 6.23], [2.515, 5.028, 7.115], [0.004, 2.524, 7.111], [-0.001, 5.026, 7.112], [2.515, 2.526, 7.112], [-0.009, 1.256, 7.979], [2.523, 1.26, 7.983], [2.537, 3.78, 8.062], [5.017, 3.775, 8.056], [3.775, 1.264, 8.747], [1.254, 1.265, 8.838], [1.258, 3.778, 8.895], [3.779, 3.785, 8.888], [3.772, 1.262, 10.49], [1.261, 0.029, 10.557], [1.261, 2.49, 10.559], [3.778, 3.781, 11.188], [-0.004, 1.262, 12.821], [2.513, 1.262, 12.825], [1.252, 3.783, 12.831], [3.772, 3.782, 13.894], [1.254, 5.04, 15.174], [1.254, 2.522, 15.174], [3.774, 1.266, 15.189], [3.771, 3.781, 16.34], [1.254, 3.783, 17.567], [2.513, 1.261, 17.568], [5.025, 1.262, 17.568], [3.773, 3.78, 18.795], [1.254, 5.039, 19.96], [1.254, 2.52, 19.96], [3.772, 1.264, 19.946], [3.772, 3.781, 21.24]]}, "structure_relaxed_in_r2scan": {"lattice_angstrom": [[5.035, 0.0, 0.0], [0.0, 5.035, 0.0], [-2.517, 1.262, 34.429]], "species": ["Si", "Mo", "Mo", "Mo", "Mo", "Mo", "Si", "N", "N", "N", "N", "C", "C", "C", "C", "C", "C", "C", "C", "C", "C", "C", "C", "C", "C", "C", "C", "C", "C", "C", "C", "C", "C", "C", "C", "C", "C", "C", "C", "C", "C", "C", "C", "C", "C", "C", "C", "C", "C", "C", "C", "C", "C", "C", "C", "C", "C", "C", "C", "C", "C", "C", "C", "C", "C", "C", "C", "C", "C", "C", "C", "C", "C", "C", "C", "C", "C", "C", "C", "C", "C", "C", "C", "N", "N", "N", "N", "Si", "Mo", "Mo", "Mo", "Mo", "Mo", "Si", "Mo", "Mo", "Mo", "Si", "Mo", "Si", "Mo", "Mo", "Mo", "Mo", "Mo", "Si", "Mo"], "cartesian_positions_angstrom": [[3.776, 2.517, -11.996], [5.022, -0.0, -12.047], [2.532, -0.0, -12.047], [1.258, 2.516, -10.536], [3.776, 1.234, -9.713], [3.776, 3.802, -9.714], [1.258, 5.034, -9.702], [3.778, 2.519, -8.0], [1.261, 2.519, -7.947], [3.772, 5.035, -7.985], [1.255, 5.031, -7.891], [0.02, 2.516, -7.151], [2.502, 2.52, -7.149], [2.512, 5.038, -7.118], [-0.002, -0.003, -7.119], [2.52, 1.262, -6.227], [2.517, 3.779, -6.225], [5.027, 1.259, -6.227], [5.026, 3.771, -6.228], [1.252, 3.774, -5.343], [1.257, 1.257, -5.347], [3.774, 3.769, -5.341], [3.773, 1.264, -5.341], [3.776, 5.034, -4.451], [1.258, 2.514, -4.45], [1.259, -0.0, -4.449], [3.778, 2.516, -4.444], [2.518, 2.518, -3.561], [2.518, 0.0, -3.561], [0.0, 2.518, -3.561], [0.0, 0.0, -3.561], [2.518, 3.777, -2.67], [2.518, 1.259, -2.67], [0.0, 3.777, -2.67], [0.0, 1.259, -2.67], [3.777, 1.259, -1.78], [3.777, 3.777, -1.78], [1.259, 1.259, -1.78], [1.259, 3.777, -1.78], [3.777, 2.518, -0.89], [3.777, 5.036, -0.89], [1.259, 2.518, -0.89], [1.259, 5.036, -0.89], [0.0, 0.0, 0.0], [0.0, 2.518, 0.0], [2.518, 0.0, 0.0], [2.518, 2.518, 0.0], [0.0, 1.259, 0.89], [0.0, 3.777, 0.89], [2.518, 1.259, 0.89], [2.518, 3.777, 0.89], [1.259, 3.777, 1.78], [1.259, 1.259, 1.78], [3.777, 3.777, 1.78], [3.777, 1.259, 1.78], [1.259, 0.0, 2.67], [1.259, 2.518, 2.67], [3.777, 0.0, 2.67], [3.777, 2.518, 2.67], [2.518, 2.518, 3.561], [2.518, 0.0, 3.561], [5.036, 2.518, 3.561], [5.036, 0.0, 3.561], [5.029, 3.776, 4.454], [2.518, 3.776, 4.452], [5.031, 1.259, 4.454], [2.521, 1.259, 4.452], [1.257, 3.778, 5.333], [3.775, 1.259, 5.347], [3.773, 3.783, 5.347], [1.259, 1.259, 5.334], [1.259, 5.033, 6.228], [3.774, 2.521, 6.24], [3.776, 5.038, 6.247], [1.257, 2.522, 6.227], [2.507, 5.031, 7.123], [0.005, 2.523, 7.119], [0.01, 5.036, 7.121], [2.507, 2.521, 7.121], [-0.003, 1.262, 8.01], [2.519, 1.259, 8.011], [2.54, 3.775, 8.049], [5.016, 3.779, 8.044], [3.776, 1.261, 8.786], [1.258, 1.262, 8.879], [1.258, 3.779, 8.893], [3.78, 3.777, 8.846], [3.777, 1.262, 10.597], [1.259, 0.027, 10.608], [1.259, 2.495, 10.609], [3.776, 3.778, 11.434], [0.014, 1.261, 12.942], [2.504, 1.261, 12.942], [1.259, 3.779, 12.891], [3.777, 3.778, 13.984], [1.259, 5.034, 15.277], [1.259, 2.524, 15.277], [3.777, 1.261, 15.292], [3.777, 3.779, 16.452], [1.259, 3.779, 17.662], [2.506, 1.262, 17.662], [5.048, 1.262, 17.662], [3.777, 3.779, 18.872], [1.259, 5.035, 20.047], [1.259, 2.524, 20.047], [3.777, 1.261, 20.031], [3.777, 3.779, 21.34]]}}], "notes_on_the_results": {"notes": ["the search could add or remove atoms at the chemical potentials given, as if from a reservoir, and the interface energy includes what that gained; had the two crystals been their only source, with pure elements left over, the same cells would give 3.33 J/m², or less if those elements reacted in turn"]}, "run_times": ["structure search with the learned potential PET-MAD (107 atoms): 867 s on 16 vCPUs (AMD EPYC).", "r²SCAN relaxation in our DFT code (107 atoms): 277 s on 16 vCPUs (AMD EPYC).", "r²SCAN single point in our DFT code (107 atoms): 199 s on 16 vCPUs (AMD EPYC)."]}